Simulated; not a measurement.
{"formula": "InSb", "space_group": "Cmcm", "property": "relaxed structure and formation energy", "method": {"name": "r²SCAN+rVV10", "program": "dft", "known_error": "On compounds with a large volume per atom in our tests, it missed measured formation enthalpies by 0.06 eV per atom and volumes by 1.7% on average."}, "notes": ["The values with spin–orbit coupling rest on a further run, with no atom moved. All the others leave it out.", "The hull is built from a list of measured and predicted phases of these elements, in the same method. Most of those were relaxed by a learned potential and then loosely by DFT, which in a few left the potential's cell as it was.", "The states at the Fermi level are averaged over about 0.1 eV.", "A label such as In1 counts that element's sites, in the structure's order.", "The formation energy is relative to fcc In and rhombohedral Sb.", "A real form can lie above another if it is made at high pressure or temperature. DFT can also misrank two forms, as r²SCAN puts rutile above anatase, and hcp Co above bcc."], "values": {"formation_energy_eV_per_atom": -0.065, "energy_above_hull_meV_per_atom": 136, "cohesive_energy_eV_per_atom": 2.79, "band_gap_eV": 0.0, "states_at_fermi_level_per_eV_per_atom": 0.32, "unenhanced_sommerfeld_coefficient_mJ_per_K2_per_mol_of_atoms": 0.76, "density_g_per_cm3": 7.04, "volume_Å3_per_atom": 27.92, "magnetic_order": "none", "formation_energy_with_spin_orbit_eV_per_atom": -0.066, "band_gap_with_spin_orbit_eV": 0.0, "states_at_fermi_level_with_spin_orbit_per_eV_per_atom": 0.33, "dimensions_of_bonding": 3, "is_polar": false, "nearest_neighbours_Å": {"Sb–Sb": 2.88, "In–Sb": 3.0}, "neighbours": {"In1": "6 Sb at 3.00 to 3.24 Å and 2 In at 3.70 Å", "In2": "6 Sb (5 at 3.00 to 3.10 and 1 at 3.71 Å) and 2 In at 3.33 and 3.70 Å", "Sb1": "6 In (4 at 3.00, 1 at 3.08 and 1 at 3.11 Å) [octahedron, angles 75 to 105°]", "Sb2": "1 Sb at 2.88 Å and 6 In (5 at 3.01 to 3.24 and 1 at 3.71 Å)"}, "lowest_mixture_of_other_formulas": [{"formula": "In5Sb3", "space_group": "I4/mcm", "share_of_atoms": 0.667, "formation_energy_eV_per_atom": -0.014, "structure_is_from": "the Materials Project"}, {"formula": "InSb3", "space_group": "R-3m", "share_of_atoms": 0.333, "formation_energy_eV_per_atom": -0.025, "structure_is_by_analogy": true}], "energy_above_that_mixture_meV_per_atom": -47}, "measured": ["Measured on InSb (zincblende, F-43m): band gap 0.18 eV (298 K).", "Measured on InSb (ZnS type, F-43m): band gap 0.17 eV (298 K).", "Measured on InSb (F-43m): cohesive energy 2.81 eV per atom (with the zero-point energy taken out).", "Measured on InSb (F-43m): cohesive energy 523 kJ/mol.", "Measured on InSb (zincblende, F-43m): cohesive energy 2.8 eV per atom.", "Measured on InSb (zincblende, F-43m): density 5.8 g/cm³ (300 K).", "Measured on InSb (cubic, F-43m): density 5.78 g/cm³.", "Measured on InSb (F-43m): formation enthalpy -30.5 kJ/mol, or -0.158 eV/atom (298.15 K).", "Measured on InSb (F-43m): formation enthalpy -30.5 kJ/mol, or -0.158 eV/atom.", "Measured on InSb (F-43m): formation enthalpy -30.5 kJ/mol (298.15 K).", "Measured on InSb (F-43m): volume 33.98 Å³/atom (diffraction).", "Measured on InSb (F-43m): volume 33.85 Å³/atom (diffraction)."], "structure": {"cell": {"a": 6.008, "b": 6.187, "c": 18.025}, "sites": [["In", "4c", 0, 0.0578, 0.25], ["In", "8f", 0, 0.4285, 0.0891], ["Sb", "4c", 0, 0.5555, 0.25], ["Sb", "8f", 0, 0.0714, 0.5759]], "relaxed_in": "r²SCAN+rVV10", "before_relaxation": {"source": "a calculated one from the Materials Project", "space_group": "Cmcm", "cell": {"a": 6.078, "b": 6.357, "c": 18.017}, "sites": [["In", "4c", 0, 0.0797, 0.25], ["In", "8f", 0, 0.4138, 0.0898], ["Sb", "4c", 0, 0.5772, 0.25], ["Sb", "8f", 0, 0.0812, 0.5761]]}}, "notes_on_the_results": {"notes": ["DFT reaches this structure both by itself and after a learned potential has taken the relaxation's first steps. No distortion of lower symmetry was looked for, except any that an order of spins or orbitals brings, so the crystal may be unstable against one.", "The crystal lies 136 meV per atom above another structure of this formula, a measured one (COD 9008853) in space group F-43m. That structure has a formation energy of −0.201 eV per atom and 34.5 Å³ per atom, and is listed with 2 atoms in its primitive cell. On its own mesh of k-points, that structure's gap is 0.1 eV in r²SCAN+rVV10 (a full calculation, which looks between those k-points, may find it up to 1 eV narrower, or closed).", "The relaxed crystal is itself among the listed phases, one from the Materials Project, and the Materials Project or the COD lists a sample in its space group.", "No moments survive from a start with parallel spins."]}, "run_times": {"relaxation_and_ground_state": ["r²SCAN+rVV10 single point, 3 runs (12 atoms): from 25 s (100 k-points, light settings) to 40 s (24 k-points, spin-polarised) on 4 vCPUs (AMD EPYC), summing to 1.8 min.", "r²SCAN+rVV10 single point, 2 runs (12 atoms): 13 s (256 k-points) and 15 s (100 k-points, spin-polarised, light settings) on 16 vCPUs (AMD EPYC).", "r²SCAN+rVV10 relaxation, 4 runs (12 atoms): from 30 s (48 k-points, 5 steps) to 95 s (256 k-points, 8 steps) on 16 vCPUs (AMD EPYC), summing to 4.2 min.", "r²SCAN+rVV10 single point with band energies (12 atoms, 196 k-points, bands at 146 k-points): 26 s on 16 vCPUs (AMD EPYC).", "r²SCAN+rVV10 single point with density of states (12 atoms, 50 k-points, 400-point k-mesh for the density of states): 17 s on 16 vCPUs (AMD EPYC).", "r²SCAN+rVV10+SOC single point with density of states (12 atoms, 50 k-points, 400-point k-mesh for the density of states): 2.7 min on 16 vCPUs (AMD EPYC).", "Together these used 2.3 vCPU-hours."]}}